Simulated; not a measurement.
{"material": "amorphous SiO₂/largely crystalline HfO₂ with an oxide layer of Tb, at 10.9×10¹⁴ cations/cm²", "family": "thinner and thicker dipole layers between amorphous silica and largely crystalline hafnia", "design": {"dopant": "Tb", "codopant": null, "share": 50, "cations": 12}, "added_cations_1e14_per_cm2": {"Tb": 10.88}, "method": "Learned potentials made this structure. NEP89 quenched the two films, and PET-MAD relaxed them, and then, with every mass set to 25 u, melted the middle of the stack at 5000 K, held it at 3200 K for 4.5 ps, cooled it to 1400 K in 9 ps and then to 100 K, and relaxed it. r²SCAN in our DFT code at 500 eV (PAW, Γ point, dipole correction) then relaxed it for up to 12 steps, towards 0.12 eV/Å. Atoms tagged 0 stayed where the potentials put them, and those tagged 2 moved as one body. The undoped stacks' and crystalline oxides' values were calculated beforehand in our DFT code, with the same PAW files. A threshold shift is the vacuum step of a blank, which is the same stack with a layer of HfO₂, less this stack's. The learned potential is poor for open 4f shells, so it melted Y in place of Tb, and only the DFT relaxation tells the two apart. There Tb is trivalent, with its 4f electrons held in the core, so their levels are left out of the gap. The blank's layer has as many cations as this one. What HSE06 adds to the blank is taken from a blank with eight. No cell was tested for whether bonds still join the silica to the hafnia.", "check_against_measurements": "At this dose the method failed its check. With La, Al and Y, mean shifts from the blank were 0.37 V off, where predicting no shift gives 0.29, though the three came out in the measured order. From the stack with no layer, which wasn't the check's zero, they were 0.20 V off. The measured values were interpolated or scaled from other doses, and the other elements and quantities are unchecked at this one. No measured shift was compared for Tb.", "limits": "There is no silicon channel, gate metal or fixed charge, and the layer was put at the interface by hand. The potentials have no explicit long-range electrostatics. PET-MAD's energies favour large dipoles more than r²SCAN's do, so it probably exaggerates differences between layers. The slab's free faces can set its gap. The melt's height is fixed by an assumed volume for each oxide, which the added thickness mostly repeats.", "note": "This is one small glass. Its step scatters from glass to glass by 0.6 to 1.2 V, depending on the layer, so only the mean of many is a prediction. A state's shares are as our DFT code divides it among the atoms, and another division would give other shares.", "caution": "Some of these results are doubtful; see the notes after them.", "zero_of_the_shifts": "The blank only adds HfO₂ to HfO₂, which should shift nothing, yet its vacuum step lies 0.41 ± 0.05 V from that of the stack with no layer, for an unknown cause. So the zero of these shifts is unsure by about that much, and those from the blank were mostly more negative than the measured ones.", "threshold_shift_of_all_cells_V": {"mean": -0.633, "standard_error": 0.089, "cells": 128, "mean_from_the_stack_with_no_layer": -0.223}, "r2SCAN": {"vacuum_step_hafnia_less_silica_eV": -0.901, "slab_gap_eV": 4.299, "highest_filled_state_shares": {"O": 0.95, "Si": 0.01, "Hf": 0.02, "Tb": 0.03}, "lowest_empty_state_shares": {"O": 0.57, "Si": 0.04, "Hf": 0.15, "Tb": 0.24}, "threshold_shift_V": -1.045, "largest_force_left_eV_per_angstrom": 0.111, "dopants": {"Tb": {"effective_coordination_number": 5.43, "oxygen_bond_angstrom": 2.287, "share_of_its_oxygens_on_Si": 0.35, "share_of_its_oxygens_on_Hf": 0.57}}, "Si_O_Si_bridges": 42, "oxygens_on_one_Si": 12, "O_O_bonds": 0}, "structure_from_the_learned_potentials": {"cell_angstrom": [10.5, 10.5, 31.0], "elements": "O O O O O Si O Si O O O O Si O Si O Si O Si O O O O Si O Si Si Si O Si O O O Si O Si Si O Si Si O O Si O O Si O Si O O O O O O O Si Si O O O O Si O O O O O O Si O O Si O O O O Hf O Hf Hf Hf Hf O O O O O O O Hf O O O O O O Hf O Hf Hf O O O O O O Hf O O O O Hf O Hf O O O Hf O Hf O O O O Hf O O O O O Hf Hf Hf O O Hf Hf O O Hf O Hf Hf Hf O Tb O Tb O Tb Tb O O Tb Tb O O O Tb O O O O O O O Tb O O Tb Tb Tb Tb O", "tags": "111010001010100110011111111010010001111111010010001100111010000001000010112111222221212221211121221211112122112121212222221122122212111112112112111111111111111111111111111111", "positions_angstrom": [[4.302, 1.365, 10.775], [2.67, 7.633, 10.128], [5.596, 5.683, 11.595], [7.817, 4.798, 8.243], [7.854, 5.533, 12.756], [1.522, 1.25, 6.492], [5.402, 3.393, 7.986], [4.64, 0.647, 6.623], [6.065, 10.3, 12.946], [2.52, 8.545, 5.672], [4.0, 4.45, 10.053], [1.077, 5.396, 6.973], [5.46, 0.642, 9.797], [9.558, 6.74, 8.204], [8.636, 4.002, 7.086], [9.373, 1.044, 9.477], [3.002, 7.543, 11.703], [3.071, 0.876, 6.378], [10.462, 2.067, 8.845], [4.431, 8.161, 12.22], [8.275, 5.241, 15.398], [7.561, 6.576, 10.139], [1.905, 8.2, 12.694], [7.128, 5.022, 14.175], [0.418, 4.055, 12.399], [2.145, 9.572, 13.61], [5.777, 9.102, 11.933], [1.106, 8.886, 6.389], [5.998, 6.099, 14.53], [4.436, 5.568, 5.991], [0.708, 10.421, 5.929], [0.565, 3.132, 9.903], [4.964, 9.688, 5.989], [10.241, 6.297, 6.784], [1.336, 2.779, 5.886], [9.572, 6.307, 15.539], [4.218, 4.858, 11.602], [8.93, 2.797, 11.356], [2.824, 0.618, 11.11], [8.435, 1.296, 10.79], [3.044, 5.944, 12.103], [9.619, 5.211, 10.287], [2.011, 4.146, 6.519], [6.868, 1.377, 10.264], [1.316, 8.785, 8.016], [4.153, 4.334, 8.47], [1.442, 1.308, 11.352], [5.995, 3.208, 6.462], [0.04, 7.7, 6.006], [4.352, 5.691, 7.612], [3.42, 5.386, 15.529], [0.424, 5.381, 15.559], [7.597, 3.036, 6.356], [9.241, 5.176, 6.117], [2.794, 10.114, 9.817], [10.16, 3.894, 10.999], [7.033, 6.426, 11.67], [9.753, 3.099, 7.828], [6.962, 7.987, 12.169], [5.626, 4.54, 5.597], [3.855, 8.33, 7.911], [4.02, 8.399, 6.281], [4.667, 7.1, 5.545], [5.421, 1.825, 5.857], [1.115, 1.322, 8.037], [5.625, 9.612, 10.371], [2.792, 3.655, 7.872], [5.012, 0.698, 8.207], [2.661, 8.774, 8.933], [3.067, 4.83, 5.477], [4.009, 3.684, 12.672], [8.626, 5.834, 9.172], [6.777, 3.428, 14.155], [5.925, 3.23, 21.212], [2.261, 2.015, 25.522], [0.426, 5.665, 19.786], [5.716, 6.792, 19.984], [5.741, 5.742, 21.844], [7.511, 8.413, 25.095], [2.259, 5.827, 24.0], [0.51, 8.414, 25.098], [0.511, 3.163, 25.097], [7.511, 6.94, 23.707], [5.643, 0.375, 21.716], [0.51, 9.665, 23.513], [2.366, 8.178, 21.603], [0.511, 1.692, 23.707], [5.762, 7.268, 25.521], [0.511, 4.414, 23.514], [2.153, 6.945, 19.968], [9.258, 9.707, 25.468], [9.231, 0.094, 21.899], [2.376, 0.326, 21.815], [1.534, 3.451, 17.459], [9.26, 2.015, 25.521], [9.254, 3.94, 18.225], [4.011, 8.413, 25.098], [7.51, 1.69, 23.707], [7.48, 10.05, 21.142], [5.76, 5.826, 23.999], [1.702, 0.482, 17.36], [6.091, 8.476, 21.006], [9.42, 6.517, 17.201], [9.092, 3.2, 21.198], [2.26, 7.266, 25.523], [9.239, 5.631, 21.94], [5.76, 0.577, 23.997], [9.26, 7.266, 25.522], [9.22, 1.301, 17.602], [2.275, 5.356, 21.663], [4.008, 4.413, 23.516], [0.321, 4.439, 21.354], [7.51, 9.664, 23.511], [7.691, 5.227, 17.79], [4.008, 9.663, 23.514], [0.29, 0.526, 19.609], [2.258, 9.708, 25.471], [2.26, 0.578, 23.998], [0.511, 6.941, 23.708], [9.26, 0.578, 23.996], [5.76, 2.017, 25.522], [5.76, 4.458, 25.473], [6.423, 3.799, 17.302], [6.123, 0.468, 17.77], [7.51, 3.162, 25.098], [4.011, 1.691, 23.708], [4.373, 5.191, 19.587], [4.01, 6.939, 23.711], [7.508, 4.414, 23.514], [2.257, 4.458, 25.474], [7.542, 4.399, 21.479], [9.261, 5.827, 23.998], [9.417, 2.064, 19.484], [0.816, 2.919, 20.072], [8.17, 9.237, 19.263], [3.962, 9.449, 21.281], [4.149, 4.256, 21.376], [9.26, 4.456, 25.471], [0.824, 8.336, 19.405], [0.525, 5.137, 17.816], [5.761, 9.708, 25.47], [2.24, 1.553, 19.28], [6.859, 9.08, 17.601], [4.011, 3.162, 25.098], [3.018, 9.222, 14.917], [4.01, 0.195, 16.702], [3.998, 7.836, 19.734], [7.211, 1.932, 16.242], [3.434, 2.656, 20.54], [3.734, 4.359, 17.49], [8.899, 9.668, 14.118], [5.236, 1.38, 15.314], [3.712, 0.078, 19.584], [0.661, 9.599, 21.332], [0.466, 1.882, 16.255], [1.481, 2.569, 14.485], [0.673, 10.204, 13.9], [7.613, 1.267, 20.02], [5.407, 1.659, 19.709], [5.13, 8.754, 16.57], [8.806, 0.349, 12.038], [3.828, 2.179, 18.011], [6.552, 7.013, 18.072], [2.29, 6.054, 18.052], [7.345, 5.362, 19.745], [3.144, 0.013, 12.635], [4.379, 7.323, 15.139], [9.121, 1.324, 14.824], [8.285, 9.431, 16.335], [1.995, 4.561, 14.017], [0.067, 1.776, 12.974], [10.092, 9.572, 18.079], [5.291, 1.896, 13.286], [9.534, 7.595, 14.628]]}, "structure_after_r2SCAN": {"cell_angstrom": [10.5, 10.5, 31.0], "elements": "O O O O O Si O Si O O O O Si O Si O Si O Si O O O O Si O Si Si Si O Si O O O Si O Si Si O Si Si O O Si O O Si O Si O O O O O O O Si Si O O O O Si O O O O O O Si O O Si O O O O Hf O Hf Hf Hf Hf O O O O O O O Hf O O O O O O Hf O Hf Hf O O O O O O Hf O O O O Hf O Hf O O O Hf O Hf O O O O Hf O O O O O Hf Hf Hf O O Hf Hf O O Hf O Hf Hf Hf O Tb O Tb O Tb Tb O O Tb Tb O O O Tb O O O O O O O Tb O O Tb Tb Tb Tb O", "tags": "111010001010100110011111111010010001111111010010001100111010000001000010112111222221212221211121221211112122112121212222221122122212111112112112111111111111111111111111111111", "positions_angstrom": [[4.246, 1.372, 10.763], [2.668, 7.621, 10.098], [5.522, 5.756, 11.458], [7.817, 4.798, 8.243], [7.815, 5.445, 12.529], [1.522, 1.25, 6.492], [5.402, 3.393, 7.986], [4.64, 0.647, 6.623], [6.096, 10.242, 12.952], [2.52, 8.545, 5.672], [3.94, 4.432, 10.033], [1.077, 5.396, 6.973], [5.394, 0.642, 9.789], [9.558, 6.74, 8.204], [8.636, 4.002, 7.086], [9.311, 1.052, 9.362], [2.959, 7.543, 11.674], [3.071, 0.876, 6.378], [10.462, 2.067, 8.845], [4.382, 8.171, 12.235], [8.281, 5.171, 15.123], [7.529, 6.63, 10.042], [1.829, 8.205, 12.6], [7.094, 4.962, 13.952], [0.31, 4.018, 12.375], [2.018, 9.572, 13.529], [5.744, 9.085, 11.914], [1.106, 8.886, 6.389], [6.013, 6.082, 14.3], [4.436, 5.568, 5.991], [0.708, 10.421, 5.929], [0.532, 3.159, 9.89], [4.964, 9.688, 5.989], [10.241, 6.297, 6.784], [1.336, 2.779, 5.886], [9.505, 6.339, 15.17], [4.178, 4.888, 11.556], [8.839, 2.809, 11.219], [2.759, 0.613, 11.05], [8.356, 1.316, 10.65], [3.004, 5.953, 12.073], [9.608, 5.258, 10.298], [2.011, 4.146, 6.519], [6.784, 1.413, 10.19], [1.316, 8.785, 8.016], [4.153, 4.334, 8.47], [1.322, 1.206, 11.148], [5.995, 3.208, 6.462], [0.04, 7.7, 6.006], [4.352, 5.691, 7.612], [3.479, 5.346, 15.24], [0.409, 5.52, 15.155], [7.597, 3.036, 6.356], [9.241, 5.176, 6.117], [2.853, 10.113, 9.766], [10.089, 3.903, 10.966], [6.988, 6.432, 11.554], [9.753, 3.099, 7.828], [6.934, 7.978, 12.1], [5.626, 4.54, 5.597], [3.855, 8.33, 7.911], [4.02, 8.399, 6.281], [4.667, 7.1, 5.545], [5.421, 1.825, 5.857], [1.115, 1.322, 8.037], [5.578, 9.619, 10.371], [2.792, 3.655, 7.872], [5.012, 0.698, 8.207], [2.661, 8.774, 8.933], [3.067, 4.83, 5.477], [3.98, 3.696, 12.591], [8.626, 5.834, 9.172], [6.722, 3.384, 13.935], [5.934, 3.208, 20.81], [2.248, 1.976, 25.094], [0.454, 5.585, 19.371], [5.727, 6.708, 19.573], [5.747, 5.702, 21.437], [7.498, 8.374, 24.667], [2.246, 5.788, 23.572], [0.497, 8.375, 24.67], [0.498, 3.124, 24.669], [7.498, 6.901, 23.279], [5.618, 0.31, 21.319], [0.497, 9.626, 23.085], [2.395, 8.09, 21.21], [0.498, 1.653, 23.28], [5.748, 7.229, 25.093], [0.498, 4.376, 23.087], [2.189, 6.836, 19.573], [9.245, 9.668, 25.04], [9.216, 0.058, 21.5], [2.292, 0.259, 21.198], [1.562, 3.621, 16.766], [9.246, 1.976, 25.093], [9.308, 3.91, 17.768], [3.998, 8.374, 24.67], [7.496, 1.651, 23.279], [7.47, 10.002, 20.757], [5.746, 5.788, 23.571], [1.613, 0.419, 17.166], [6.062, 8.421, 20.585], [9.409, 6.586, 16.827], [9.114, 3.155, 20.807], [2.247, 7.227, 25.096], [9.251, 5.588, 21.508], [5.746, 0.538, 23.569], [9.247, 7.227, 25.095], [9.175, 1.216, 17.309], [2.269, 5.298, 21.261], [3.995, 4.374, 23.088], [0.322, 4.384, 20.923], [7.497, 9.625, 23.083], [7.717, 5.174, 17.408], [3.995, 9.624, 23.086], [0.215, 0.386, 19.321], [2.245, 9.669, 25.044], [2.246, 0.539, 23.57], [0.497, 6.902, 23.28], [9.247, 0.539, 23.568], [5.747, 1.978, 25.094], [5.746, 4.42, 25.046], [6.418, 3.747, 17.023], [6.134, 0.421, 17.476], [7.497, 3.123, 24.67], [3.997, 1.652, 23.28], [4.341, 5.143, 19.214], [3.997, 6.9, 23.283], [7.495, 4.375, 23.086], [2.244, 4.419, 25.046], [7.553, 4.342, 21.066], [9.247, 5.788, 23.57], [9.422, 1.938, 19.162], [0.831, 2.841, 19.606], [8.192, 9.169, 18.937], [4.014, 9.311, 20.836], [4.15, 4.202, 20.997], [9.246, 4.417, 25.043], [0.861, 8.224, 18.98], [0.536, 5.191, 17.353], [5.748, 9.669, 25.043], [2.225, 1.302, 19.235], [6.841, 9.033, 17.296], [3.997, 3.123, 24.671], [2.874, 9.21, 14.834], [3.916, 0.13, 16.537], [4.014, 7.754, 19.324], [7.211, 1.865, 15.991], [3.426, 2.545, 20.342], [3.741, 4.265, 17.153], [8.688, 9.63, 13.817], [5.1, 1.416, 15.165], [3.833, -0.089, 19.146], [0.575, 9.38, 20.926], [0.452, 1.867, 16.041], [1.52, 2.37, 14.219], [0.53, 10.155, 13.766], [7.598, 1.227, 19.686], [5.396, 1.62, 19.346], [5.128, 8.722, 16.274], [8.714, 0.319, 11.842], [3.679, 2.113, 17.819], [6.559, 6.953, 17.688], [2.312, 6.053, 17.651], [7.375, 5.323, 19.358], [3.039, 0.029, 12.576], [4.33, 7.303, 14.867], [9.025, 1.343, 14.58], [8.235, 9.402, 16.023], [1.987, 4.431, 13.903], [-0.04, 1.718, 12.828], [10.114, 9.487, 17.664], [5.217, 1.884, 13.154], [9.338, 7.567, 14.21]]}, "notes_on_the_results": {"known_limit": "Where our DFT code holds a lanthanide's 4f shell in the core, it uses pslibrary's PAW files with an added f projector. That projector was set by agreement with VASP, so a repeat in VASP isn't wholly independent. "}, "run_times": ["melt and quench of 2 cells with the learned potential PET-MAD, 64 runs (174 atoms): 2,714 to 5,619 s each on 4 vCPUs (AMD EPYC, Intel Xeon).", "r²SCAN relaxation in our DFT code, 128 runs (174 atoms): 144 to 793 s each on 16 vCPUs (AMD EPYC, Intel Xeon).", "HSE06 single point in our DFT code, 4 runs (174 atoms): 538 to 1,112 s each on 16 vCPUs (AMD EPYC, Intel Xeon)."]}